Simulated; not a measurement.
{"formula": "Na2BaMg(PO4)2", "space_group": "P-3m1", "property": "band gap", "method": {"name": "HSE06, without phonons or spin–orbit coupling, but for the values that name the coupling", "program": "dft"}, "notes": ["The remaining notes are on the crystal's structure and ground state.", "A measured crystal that otherwise matches it is reported with a distortion to a lower symmetry, which the calculated one lacks."], "caution": "The crystal's structure or ground state is in some doubt; see the notes after the results.", "structure": {"cell": {"a": 5.329, "c": 6.941}, "sites": [["Na", "2d", "1/3", "2/3", 0.322], ["Ba", "1a", 0, 0, 0], ["Mg", "1b", 0, 0, 0.5], ["P", "2d", "1/3", "2/3", 0.7593], ["O", "2d", "1/3", "2/3", 0.9793], ["O", "6i", 0.1771, 0.8229, 0.6798]], "relaxed_in": "r²SCAN", "starting_structure": "a calculated one from the Materials Project"}, "values": {"band_gap_eV": 6.88, "gap_type": "indirect", "valence_top_at": "K", "conduction_bottom_at": "Γ", "least_direct_gap_eV": 6.91, "least_direct_gap_at": "Γ", "band_gap_with_spin_orbit_eV": 6.88}, "ground_state": {"method": "r²SCAN", "program": "dft", "energy_above_hull_meV_per_atom": 5, "band_gap_eV": 5.87, "magnetic_order": "none"}, "notes_on_the_results": {"notes": ["Spin–orbit coupling doesn't change the gap in r²SCAN on this structure, and so is taken not to change HSE06's.", "The remaining notes are on the crystal's structure and ground state.", "The crystal lies 5 meV per atom above another structure of this formula, a measured one (COD 1548211) in space group P-3."], "on_the_method": {"known_error": "In our tests on 19 crystals other than halides to which it gave over 6 eV, HSE06 missed the measured gap, mostly an edge of absorption, by 0.65 eV on average, and was usually too narrow."}}, "run_times": {"this_property": ["HSE06 single point with band energies (14 atoms, 36 k-points, bands at 3 k-points): 14 s on 16 vCPUs (AMD EPYC).", "r²SCAN+SOC single point with band energies (14 atoms, 72 k-points, with a search for the band edges over many further k-points): 8 s on 16 vCPUs (AMD EPYC).", "Together these used 5.9 vCPU-minutes.", "Of these, the runs added for a study of the band edges with spin–orbit coupling (methods run: r²SCAN+SOC) used 2.1 vCPU-minutes.", "A calculation may also rest on runs that weren't added for it."]}}